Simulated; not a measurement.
{"series": "Ions by the loss of OH from SnMe₄₋ₙ(OH)ₙ, in the gas", "what_changes": "the number of Me ligands that OH replaces, n", "about": "These values are gathered from the members' own records, and the series may have further members that aren't given here. A pair of members is compared in the methods that have both. The methods disagree on it if two put it in opposite orders, each by more than any stated margin, and it's otherwise too close to tell if one is within that margin. Signs are counted likewise. A percentage is null where the mean size is within the margin. Agreement between methods doesn't show that they're right.", "quantities": [{"quantity": "the threshold at 0 K of dissociative attachment, with the electron on what is lost, in eV", "methods_and_checks": ["A threshold is the least energy that an electron has to bring for the parts at rest, with no barrier or resonance calculated, and a negative one means that the step gives out energy. Single points in PySCF, in a triple-zeta basis with diffuse functions (quadruple zeta for CCSD(T)), on ωB97X-D3(BJ) structures, with a shared spin–orbit shift and, unless the value is vertical, zero-point energy. A member may never have been made. Each ion has the lowest form that any start reached. Other isomers weren't searched for, and may lie lower. Thresholds of attachment aren't checked against measurements."], "members": [{"member": "e⁻ + SnMe3(OH) → SnMe3 + OH⁻", "ωB97M-V": 2.38, "PBE0-D3(BJ)": 2.36, "r²SCAN-D4": 2.32, "B2GP-PLYP-D3(BJ)": 2.33, "CCSD(T)": 2.38}, {"member": "e⁻ + SnMe2(OH)2 → SnMe2(OH) + OH⁻", "ωB97M-V": 2.34, "PBE0-D3(BJ)": 2.32, "r²SCAN-D4": 2.27, "B2GP-PLYP-D3(BJ)": 2.3, "CCSD(T)": 2.37}, {"member": "e⁻ + SnMe(OH)3 → SnMe(OH)2 + OH⁻", "ωB97M-V": 2.21, "PBE0-D3(BJ)": 2.19, "r²SCAN-D4": 2.12, "B2GP-PLYP-D3(BJ)": 2.16, "CCSD(T)": 2.25}, {"member": "e⁻ + Sn(OH)4 → Sn(OH)3 + OH⁻", "ωB97M-V": 2.04, "PBE0-D3(BJ)": 2.02, "r²SCAN-D4": 1.95, "B2GP-PLYP-D3(BJ)": 2.0, "CCSD(T)": 2.11}], "agreement": {"margin": 0.05, "all methods": {"on_each_member's_sign": {"agree": 4, "disagree": 0}, "on_each_pair's_order": {"agree": 5, "disagree": 0, "too_close_to_tell": 1}}, "PBE0-D3(BJ) against ωB97M-V": {"on_each_member's_sign": {"agree": 4, "disagree": 0}, "on_each_pair's_order": {"agree": 5, "disagree": 0, "too_close_to_tell": 1}, "mean_difference": -0.02, "mean_absolute_difference_as_percent_of_the_mean_size": 0.9, "mean_absolute_difference_in_changes_between_members_as_percent_of_their_mean_size": 0.0}, "r²SCAN-D4 against ωB97M-V": {"on_each_member's_sign": {"agree": 4, "disagree": 0}, "on_each_pair's_order": {"agree": 5, "disagree": 0, "too_close_to_tell": 1}, "mean_difference": -0.0775, "mean_absolute_difference_as_percent_of_the_mean_size": 3.5, "mean_absolute_difference_in_changes_between_members_as_percent_of_their_mean_size": 9.6}, "B2GP-PLYP-D3(BJ) against ωB97M-V": {"on_each_member's_sign": {"agree": 4, "disagree": 0}, "on_each_pair's_order": {"agree": 5, "disagree": 0, "too_close_to_tell": 1}, "mean_difference": -0.045, "mean_absolute_difference_as_percent_of_the_mean_size": 2.0, "mean_absolute_difference_in_changes_between_members_as_percent_of_their_mean_size": 3.5}, "CCSD(T) against ωB97M-V": {"on_each_member's_sign": {"agree": 4, "disagree": 0}, "on_each_pair's_order": {"agree": 5, "disagree": 0, "too_close_to_tell": 1}, "mean_difference": 0.035, "mean_absolute_difference_as_percent_of_the_mean_size": 1.6, "mean_absolute_difference_in_changes_between_members_as_percent_of_their_mean_size": 19.1}}}, {"quantity": "the threshold at 0 K of dissociative ionisation, in eV", "methods_and_checks": ["A threshold is the least energy that an electron has to bring for the parts at rest, with no barrier or resonance calculated, and a negative one means that the step gives out energy. Single points in PySCF, in a triple-zeta basis with diffuse functions (quadruple zeta for CCSD(T)), on ωB97X-D3(BJ) structures, with a shared spin–orbit shift and, unless the value is vertical, zero-point energy. A member may never have been made. Each ion has the lowest form that any start reached. Other isomers weren't searched for, and may lie lower. The check that follows covers only the members that are marked as within it. On 16 measured thresholds of dissociative ionisation (of halomethanes, three hydrides and three carbonyls), ωB97M-V is off by a mean of 0.25 eV (2.1%), which passes the limit of 3% that was set beforehand, as do its trends."], "members": [{"member": "e⁻ + SnMe3(OH) → SnMe3⁺ + OH + 2 e⁻", "ωB97M-V": 10.38, "PBE0-D3(BJ)": 10.23, "r²SCAN-D4": 10.34, "B2GP-PLYP-D3(BJ)": 10.36, "CCSD(T)": 10.52}, {"member": "e⁻ + SnMe2(OH)2 → SnMe2(OH)⁺ + OH + 2 e⁻", "ωB97M-V": 10.66, "PBE0-D3(BJ)": 10.51, "r²SCAN-D4": 10.58, "B2GP-PLYP-D3(BJ)": 10.62, "CCSD(T)": 10.79}, {"member": "e⁻ + SnMe(OH)3 → SnMe(OH)2⁺ + OH + 2 e⁻", "ωB97M-V": 11.13, "PBE0-D3(BJ)": 10.98, "r²SCAN-D4": 11.03, "B2GP-PLYP-D3(BJ)": 11.09, "CCSD(T)": 11.24}, {"member": "e⁻ + Sn(OH)4 → Sn(OH)3⁺ + OH + 2 e⁻", "ωB97M-V": 11.81, "PBE0-D3(BJ)": 11.66, "r²SCAN-D4": 11.71, "B2GP-PLYP-D3(BJ)": 11.78, "CCSD(T)": 11.91}], "agreement": {"margin": 0.05, "all methods": {"on_each_member's_sign": {"agree": 4, "disagree": 0}, "on_each_pair's_order": {"agree": 6, "disagree": 0}}, "PBE0-D3(BJ) against ωB97M-V": {"on_each_member's_sign": {"agree": 4, "disagree": 0}, "on_each_pair's_order": {"agree": 6, "disagree": 0}, "mean_difference": -0.15, "mean_absolute_difference_as_percent_of_the_mean_size": 1.4, "mean_absolute_difference_in_changes_between_members_as_percent_of_their_mean_size": 0.0}, "r²SCAN-D4 against ωB97M-V": {"on_each_member's_sign": {"agree": 4, "disagree": 0}, "on_each_pair's_order": {"agree": 6, "disagree": 0}, "mean_difference": -0.08, "mean_absolute_difference_as_percent_of_the_mean_size": 0.7, "mean_absolute_difference_in_changes_between_members_as_percent_of_their_mean_size": 4.2}, "B2GP-PLYP-D3(BJ) against ωB97M-V": {"on_each_member's_sign": {"agree": 4, "disagree": 0}, "on_each_pair's_order": {"agree": 6, "disagree": 0}, "mean_difference": -0.0325, "mean_absolute_difference_as_percent_of_the_mean_size": 0.3, "mean_absolute_difference_in_changes_between_members_as_percent_of_their_mean_size": 1.5}, "CCSD(T) against ωB97M-V": {"on_each_member's_sign": {"agree": 4, "disagree": 0}, "on_each_pair's_order": {"agree": 6, "disagree": 0}, "mean_difference": 0.12, "mean_absolute_difference_as_percent_of_the_mean_size": 1.1, "mean_absolute_difference_in_changes_between_members_as_percent_of_their_mean_size": 2.9}}}, {"quantity": "the threshold at 0 K of dissociative attachment, with the electron on what remains, in eV", "methods_and_checks": ["A threshold is the least energy that an electron has to bring for the parts at rest, with no barrier or resonance calculated, and a negative one means that the step gives out energy. Single points in PySCF, in a triple-zeta basis with diffuse functions (quadruple zeta for CCSD(T)), on ωB97X-D3(BJ) structures, with a shared spin–orbit shift and, unless the value is vertical, zero-point energy. A member may never have been made. Each ion has the lowest form that any start reached. Other isomers weren't searched for, and may lie lower. Thresholds of attachment aren't checked against measurements."], "members": [{"member": "e⁻ + SnMe3(OH) → SnMe3⁻ + OH", "ωB97M-V": 2.52, "PBE0-D3(BJ)": 2.47, "r²SCAN-D4": 2.42, "B2GP-PLYP-D3(BJ)": 2.51, "CCSD(T)": 2.53}, {"member": "e⁻ + SnMe2(OH)2 → SnMe2(OH)⁻ + OH", "ωB97M-V": 2.18, "PBE0-D3(BJ)": 2.14, "r²SCAN-D4": 2.11, "B2GP-PLYP-D3(BJ)": 2.17, "CCSD(T)": 2.22}, {"member": "e⁻ + SnMe(OH)3 → SnMe(OH)2⁻ + OH", "ωB97M-V": 1.63, "PBE0-D3(BJ)": 1.61, "r²SCAN-D4": 1.58, "B2GP-PLYP-D3(BJ)": 1.61, "CCSD(T)": 1.68}, {"member": "e⁻ + Sn(OH)4 → Sn(OH)3⁻ + OH", "ωB97M-V": 0.74, "PBE0-D3(BJ)": 0.73, "r²SCAN-D4": 0.72, "B2GP-PLYP-D3(BJ)": 0.72, "CCSD(T)": 0.84}], "agreement": {"margin": 0.05, "all methods": {"on_each_member's_sign": {"agree": 4, "disagree": 0}, "on_each_pair's_order": {"agree": 6, "disagree": 0}}, "PBE0-D3(BJ) against ωB97M-V": {"on_each_member's_sign": {"agree": 4, "disagree": 0}, "on_each_pair's_order": {"agree": 6, "disagree": 0}, "mean_difference": -0.03, "mean_absolute_difference_as_percent_of_the_mean_size": 1.7, "mean_absolute_difference_in_changes_between_members_as_percent_of_their_mean_size": 2.4}, "r²SCAN-D4 against ωB97M-V": {"on_each_member's_sign": {"agree": 4, "disagree": 0}, "on_each_pair's_order": {"agree": 6, "disagree": 0}, "mean_difference": -0.06, "mean_absolute_difference_as_percent_of_the_mean_size": 3.4, "mean_absolute_difference_in_changes_between_members_as_percent_of_their_mean_size": 4.4}, "B2GP-PLYP-D3(BJ) against ωB97M-V": {"on_each_member's_sign": {"agree": 4, "disagree": 0}, "on_each_pair's_order": {"agree": 6, "disagree": 0}, "mean_difference": -0.015, "mean_absolute_difference_as_percent_of_the_mean_size": 0.8, "mean_absolute_difference_in_changes_between_members_as_percent_of_their_mean_size": 0.7}, "CCSD(T) against ωB97M-V": {"on_each_member's_sign": {"agree": 4, "disagree": 0}, "on_each_pair's_order": {"agree": 6, "disagree": 0}, "mean_difference": 0.05, "mean_absolute_difference_as_percent_of_the_mean_size": 2.8, "mean_absolute_difference_in_changes_between_members_as_percent_of_their_mean_size": 4.8}}}]}